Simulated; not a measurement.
{"material": "amorphous Ge₁₆Si₁₁P₆Se₆₇", "family": "infrared chalcogenide glasses", "design": {"base": "Se", "second": "Ge", "second_percent": 16, "third": "P", "third_percent": 6, "fourth": "Si", "fourth_percent": 11}, "nominal_atomic_percent": {"Ge": 16.0, "P": 6.0, "Se": 67.0, "Si": 11.0}, "method": "One cell of this glass, which learned potentials quenched from the melt and DFT then relaxed. One cell's values scatter about the glass's. The melts were cooled under a load, which was chosen to bring six trial glasses near their measured densities. So fast a quench leaves more disorder than a real glass has, and the composition may really crystallise or unmix. VASP then calculated the cells in r²SCAN+rVV10 at one k-point, without spin. A cell counts as relaxed if no force is over 0.15 eV/Å. A learned potential proposes how the ions follow a strain or a field, and directions in which it slides are pinned. That can leave one cell's modulus a fifth too high. The moduli are Voigt's averages, an upper bound. Neighbours are counted within 0.4 Å of the sum of their covalent radii but not across four-membered rings, and their means are over the atoms. The mean bond length averages each kind of bond's median. The formation energy is from the elements' crystals and molecules, whose runs had their own cutoff and k-meshes, with no correction. The electrons' responses are plain r²SCAN's. The spectrum is of independent electrons on a finer mesh, with the empty bands raised by HSE06's shift. Tauc's line is fitted where α is 100,000 to 400,000 per cm. The index is at 1550 nm, from that spectrum alone. The index leaves out the defects' absorption, below the Tauc gap or under 0.25 eV in r²SCAN. A nearly gapless cell's index can be a fifth from the others'.", "check_against_measurements": {"summary": "Against measurements on chalcogenide films and glasses, this method's mean error, and its root-mean-square error in a change, were: density 3% low and 4% (32 cases, and 1 with no value); Young's modulus 14% low and 20% (32 cases); index 7% high and 11% (18 cases); dielectric constant κ 4% high and 24% (8 cases, and 2 with no value); Tauc gap 22% low and 29% (27 cases). Over amorphous materials of all sorts, they were 1% high and 2% for 50 bond lengths, and 1% high and 13% for 53 coordination numbers. Between like materials the Tauc gap did no better than predicting no change. There were too few cases to judge dielectric constant κ. No formation energy or thermal conductivity was compared.", "properties": {"density": {"bar": "met", "least_change_taken_as_resolved": "10%"}, "Young's modulus": {"bar": "missed, with an error in a change of 20%, against a bar of 13% and 44% for predicting no change", "least_change_taken_as_resolved": "22%"}, "refractive index": {"bar": "missed, with an error in a change of 11%, against a bar of 3.5% and 22% for predicting no change", "least_change_taken_as_resolved": "13%"}, "mean bond length": {"bar": "missed, with an error in a change of 2.7% among films, against a bar of 2% and 22% for predicting no change", "least_change_taken_as_resolved": "4%"}, "mean coordination number": {"bar": "missed, with an error in a change of 13% (15% among films), against a bar of 10% and 69% for predicting no change", "least_change_taken_as_resolved": "17%"}}, "failed": {"Tauc gap, between like materials": "an error in a change of 29%, against a bar of 9% and 24% for predicting no change"}}, "atoms_in_the_cell": {"Ge": 16, "P": 6, "Se": 67, "Si": 11}, "density_g_per_cm3": 3.723, "youngs_modulus_gpa": 12.614, "mean_coordination": 2.6, "mean_bond_length_angstrom": 2.336, "formation_energy_ev_per_atom": -0.24, "bulk_modulus_gpa": 9.861, "shear_modulus_gpa": 4.901, "failures": [], "structure_from_the_learned_potential": {"cubic_cell_side_angstrom": 14.555, "positions_angstrom": {"Ge": [[14.274, 5.571, 1.832], [3.657, 11.416, 5.953], [5.594, 0.568, 11.015], [13.452, 4.752, 12.918], [8.368, 11.524, 3.173], [4.006, 11.812, 9.503], [5.395, 6.258, 11.678], [12.636, 1.508, 11.785], [12.844, 0.799, 5.429], [7.051, 4.897, 2.532], [12.988, 8.778, 9.733], [6.627, 2.567, 8.181], [4.844, 4.498, 14.002], [4.405, 5.353, 8.365], [8.339, 4.08, 5.245], [11.3, 6.807, 0.48]], "P": [[2.321, 10.579, 1.407], [4.409, 1.752, 7.905], [9.917, 0.526, 13.345], [13.351, 3.342, 9.441], [0.748, 6.779, 5.104], [11.275, 14.37, 8.646]], "Se": [[11.646, 1.617, 7.28], [8.955, 3.564, 2.999], [10.696, 0.788, 0.964], [1.229, 9.33, 14.348], [11.833, 9.962, 6.112], [9.311, 7.832, 1.28], [2.949, 0.588, 1.344], [12.223, 10.251, 13.789], [5.452, 12.725, 11.135], [2.168, 9.615, 5.529], [8.67, 13.211, 13.762], [11.967, 5.081, 1.971], [0.6, 1.442, 5.491], [5.755, 8.537, 4.834], [14.444, 4.885, 10.772], [2.368, 13.315, 6.528], [6.943, 10.238, 1.781], [8.818, 7.246, 11.216], [3.451, 5.625, 10.512], [8.434, 8.712, 7.919], [0.46, 5.997, 14.191], [11.657, 13.992, 12.297], [6.625, 8.096, 10.798], [13.327, 2.55, 13.799], [1.028, 3.736, 2.565], [5.186, 3.712, 1.643], [10.423, 11.564, 2.033], [9.753, 13.069, 7.453], [3.718, 11.763, 0.011], [14.297, 1.342, 10.128], [7.37, 6.6, 0.894], [9.954, 7.257, 4.745], [11.751, 6.942, 8.889], [0.043, 7.565, 3.082], [2.87, 6.046, 4.549], [2.841, 3.396, 13.379], [4.339, 6.798, 13.746], [11.364, 5.969, 12.825], [12.36, 13.188, 4.639], [13.042, 12.942, 8.27], [9.95, 5.482, 6.321], [6.576, 4.321, 12.375], [6.329, 5.209, 4.785], [8.094, 2.026, 6.391], [3.666, 8.802, 1.94], [2.077, 13.056, 8.847], [14.513, 8.226, 11.481], [3.839, 1.88, 10.127], [11.125, 10.148, 10.234], [7.597, 1.197, 9.891], [5.756, 0.946, 13.389], [3.234, 9.871, 10.716], [12.464, 8.822, 1.113], [7.859, 13.833, 2.978], [14.019, 5.021, 5.768], [0.068, 12.802, 0.589], [0.09, 11.879, 11.586], [4.6, 12.078, 3.879], [11.326, 3.059, 10.532], [0.079, 9.86, 8.409], [12.245, 2.374, 3.754], [5.321, 11.204, 7.629], [2.197, 14.49, 12.526], [3.37, 3.595, 7.108], [8.261, 10.889, 5.448], [3.852, 7.58, 7.825], [6.736, 4.926, 8.498]], "Si": [[3.692, 7.904, 5.591], [5.17, 9.977, 3.172], [9.679, 9.164, 6.046], [2.194, 13.451, 0.001], [14.391, 11.012, 13.708], [11.671, 12.207, 6.607], [9.997, 8.286, 9.525], [14.284, 3.223, 4.354], [9.429, 13.516, 1.357], [3.521, 1.288, 13.795], [0.978, 10.025, 10.515]]}}, "structure_relaxed_by_dft": {"cubic_cell_side_angstrom": 14.579, "positions_angstrom": {"Ge": [[14.278, 5.567, 1.837], [3.654, 11.46, 5.968], [5.59, 0.567, 11.009], [13.493, 4.788, 12.945], [8.399, 11.539, 3.207], [3.982, 11.864, 9.524], [5.367, 6.243, 11.668], [12.701, 1.531, 11.774], [12.87, 0.792, 5.478], [7.052, 4.897, 2.489], [12.987, 8.719, 9.792], [6.683, 2.619, 8.21], [4.802, 4.497, 14.003], [4.435, 5.363, 8.367], [8.34, 4.106, 5.227], [11.344, 6.842, 0.481]], "P": [[2.352, 10.603, 1.357], [4.496, 1.786, 7.879], [10.093, 0.61, 13.485], [13.381, 3.367, 9.449], [0.766, 6.813, 5.11], [11.21, 14.362, 8.677]], "Se": [[11.651, 1.577, 7.324], [8.934, 3.538, 2.984], [10.887, 0.729, 1.076], [1.228, 9.339, 14.373], [11.844, 9.981, 6.114], [9.33, 7.84, 1.239], [2.939, 0.576, 1.302], [12.235, 10.265, 13.851], [5.451, 12.758, 11.163], [2.169, 9.657, 5.581], [8.708, 13.4, 13.837], [11.972, 5.052, 1.92], [0.597, 1.478, 5.574], [5.759, 8.591, 4.842], [14.458, 4.91, 10.776], [2.349, 13.357, 6.537], [6.953, 10.292, 1.8], [8.784, 7.094, 11.163], [3.42, 5.638, 10.491], [8.45, 8.645, 7.902], [0.5, 5.991, 14.24], [11.715, 14.046, 12.336], [6.633, 8.044, 10.758], [13.318, 2.578, 13.812], [0.981, 3.726, 2.616], [5.147, 3.734, 1.625], [10.43, 11.535, 2.021], [9.725, 13.08, 7.418], [3.706, 11.78, 14.509], [14.354, 1.37, 10.097], [7.404, 6.573, 0.826], [10.062, 7.26, 4.753], [11.779, 6.869, 8.905], [14.57, 7.558, 3.126], [2.865, 6.091, 4.538], [2.784, 3.401, 13.394], [4.308, 6.807, 13.729], [11.465, 6.094, 12.82], [12.446, 13.192, 4.678], [12.972, 12.913, 8.38], [10.004, 5.464, 6.286], [6.532, 4.292, 12.362], [6.343, 5.254, 4.745], [8.126, 2.056, 6.402], [3.692, 8.848, 1.931], [1.993, 12.994, 8.833], [14.563, 8.231, 11.531], [3.826, 1.832, 10.072], [11.08, 10.048, 10.282], [7.613, 1.219, 9.921], [5.731, 0.989, 13.376], [3.219, 9.906, 10.716], [12.499, 8.854, 1.161], [7.952, 13.871, 3.042], [14.121, 5.072, 5.863], [0.06, 12.829, 0.575], [0.079, 11.897, 11.624], [4.619, 12.136, 3.903], [11.364, 3.071, 10.524], [0.017, 9.854, 8.45], [12.226, 2.449, 3.897], [5.307, 11.253, 7.658], [2.174, 14.51, 12.504], [3.441, 3.595, 7.072], [8.283, 10.89, 5.48], [3.9, 7.593, 7.822], [6.778, 4.971, 8.554]], "Si": [[3.704, 7.945, 5.596], [5.174, 10.032, 3.182], [9.709, 9.163, 6.058], [2.183, 13.47, 14.533], [14.404, 11.021, 13.744], [11.674, 12.232, 6.629], [9.998, 8.184, 9.519], [14.297, 3.262, 4.444], [9.507, 13.545, 1.405], [3.488, 1.301, 13.771], [0.954, 10.047, 10.539]]}}, "run_times": ["melt and quench on a learned NEP in LAMMPS, and an anneal on PET-MAD-S 1.6, 6 runs (100 atoms): 958 to 1,242 s each on 4 vCPUs (AMD EPYC).", "r²SCAN+rVV10 relaxation in VASP, 6 runs (100 atoms): 321 to 1,510 s each on 16 vCPUs (AMD EPYC, Intel Xeon).", "r²SCAN response to a field in VASP, 4 runs (100 atoms): 1,529 to 4,507 s each on 16 vCPUs (AMD EPYC).", "r²SCAN+rVV10 force constants in VASP, 4 runs (100 atoms): 351 to 1,424 s each on 16 vCPUs (AMD EPYC, Intel Xeon).", "r²SCAN+rVV10 elastic constants in VASP, 6 runs (100 atoms): 840 to 1,591 s each on 16 vCPUs (AMD EPYC, Intel Xeon).", "HSE06 levels in VASP, 4 runs (100 atoms): 150 to 216 s each on 16 vCPUs (AMD EPYC).", "r²SCAN optical spectrum in VASP, 4 runs (100 atoms): 397 to 624 s each on 16 vCPUs (AMD EPYC)."]}